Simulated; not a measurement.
{"material": "3 layers of WSe₂, stacked as AbA CaC AbA, with added electrons or holes", "series": ["3 layers of WSe₂, stacked as AbA CaC AbA: the density of added electrons changes"], "method": "Plane-wave PAW DFT in VASP, for free-standing layers, in r²SCAN+rVV10, rev-vdW-DF2, rev-vdW-DF2 with spin–orbit coupling and LDA at 380 eV and 27×27 k-points. Each method's structures were relaxed with no field or carriers, and their atoms are held, so only the electrons respond. Electrons are added, or for a negative density taken away, with Fermi–Dirac fillings at 300 K and a truncated Coulomb interaction. So their field is the same on both sides, as between two distant, equal gates. A point is null where that field would pull the electrons out into the vacuum. Energies are the electrons' free energies. There is no magnetism, and spin–orbit coupling only where it's named, though it can decide which valleys the carriers fill. VASP's BRMIX warning comes at the first mixing, since the runs start from neutral atoms. Each layer's type of structure is assumed, and it may never have been made in that form. The FFT grids are set by hand, so that compared runs share them, and VASP warns wherever one is under its accurate size.", "definitions": "A stacking's letters are its planes' sites from the bottom, with capitals for the anions and a space between layers. The potential's step is the electrostatic potential in the vacuum above less that below, and so is positive where the dipole points up. With carriers, each side's sloping potential is carried on to the plane midway between the outermost atoms. Each list runs over the stated points.", "known_errors": ["Against measurements, r²SCAN+rVV10's mean absolute error, as a share of their mean, is 38% for the steps of MoS₂'s and WSe₂'s bilayers with up to 5×10¹² carriers/cm² (Deb et al., arXiv:2206.12215; 9 values, mostly too high; 82% in changes between like cases, with 8 of 13 the right way; mark missed). The marks are our own, and were set beforehand. In rev-vdW-DF2 with spin–orbit coupling the error is 52%, with 13 of those changes the right way. Those devices had one gate, where this calculation has two, and their authors warn that the probe underestimates the step under a gate.", "With the atoms held, the lattice's own response is missing."], "added_electrons_1e13_per_cm2": [-3, -1, -0.3, 0, 0.3, 1, 3], "stack": {"potential's_step_mV": {"r²SCAN+rVV10": [0.0, 0.0, 0.0, 0.0, 0.0, 0.0, 0.0], "rev-vdW-DF2": [0.0, 0.0, 0.0, 0.0, 0.0, 0.0, 0.0], "rev-vdW-DF2 with spin–orbit coupling": [0.0, 0.0, 0.0, 0.0, 0.0, 0.0, 0.0], "LDA": [0.0, 0.0, 0.0, 0.0, 0.0, 0.0, 0.0]}, "carriers'_share_on_each_layer_from_the_bottom": {"r²SCAN+rVV10": [[0.27, 0.45, 0.27], [0.24, 0.53, 0.24], [0.22, 0.55, 0.22], null, [0.23, 0.54, 0.23], [0.25, 0.51, 0.25], [0.28, 0.43, 0.28]], "rev-vdW-DF2": [[0.28, 0.43, 0.28], [0.23, 0.53, 0.23], [0.22, 0.56, 0.22], null, [0.23, 0.53, 0.23], [0.24, 0.51, 0.24], [0.27, 0.46, 0.27]], "rev-vdW-DF2 with spin–orbit coupling": [[0.41, 0.17, 0.41], [0.41, 0.18, 0.41], [0.41, 0.18, 0.41], null, [0.23, 0.54, 0.23], [0.24, 0.52, 0.24], [0.27, 0.46, 0.27]], "LDA": [[0.25, 0.5, 0.25], [0.23, 0.55, 0.23], [0.22, 0.56, 0.22], null, [0.23, 0.53, 0.23], [0.24, 0.52, 0.24], [0.26, 0.47, 0.26]]}, "Fermi_level_over_the_carriers'_band_edge_meV": {"r²SCAN+rVV10": [-68.0, -12.0, 29.0, null, -67.0, -34.0, 1.0], "rev-vdW-DF2": [-58.0, -9.0, 30.0, null, -66.0, -33.0, 2.0], "rev-vdW-DF2 with spin–orbit coupling": [-65.0, -15.0, 25.0, null, -43.0, -6.0, 39.0], "LDA": [-71.0, -12.0, 29.0, null, -63.0, -29.0, 7.0]}}, "r²SCAN+rVV10_structure_of_the_stack": {"cell_A": [[2.8606, -1.6516, 0.0], [2.8606, 1.6516, 0.0], [0.0, 0.0, 31.0]], "fractional_positions": {"Se": "0.0000 0.0000 0.2328; 0.0000 0.0000 0.3404; 0.6667 0.6667 0.4462; 0.6667 0.6667 0.5538; 0.0000 0.0000 0.6596; 0.0000 0.0000 0.7672", "W": "0.3333 0.3333 0.2866; 0.0000 0.0000 0.5000; 0.3333 0.3333 0.7134"}}, "run_times": ["r²SCAN+rVV10 relaxation in VASP, 2 runs (3 atoms): 64 to 112 s each on 8 vCPUs (AMD EPYC).", "r²SCAN+rVV10 relaxation in VASP (9 atoms): 308 s on 16 vCPUs (AMD EPYC).", "r²SCAN+rVV10 single point with carriers in VASP, 7 runs (9 atoms): 173 to 272 s each on 32 vCPUs (AMD EPYC, Intel Xeon).", "rev-vdW-DF2 relaxation in VASP, 2 runs (3 to 9 atoms): 74 to 229 s each on 8 vCPUs (AMD EPYC).", "rev-vdW-DF2 single point with carriers in VASP, 7 runs (9 atoms): 68 to 125 s each on 32 vCPUs (AMD EPYC, Intel Xeon).", "rev-vdW-DF2 single point with carriers and spin–orbit coupling in VASP, 7 runs (9 atoms): 1,425 to 1,934 s each on 32 vCPUs (AMD EPYC, Intel Xeon).", "LDA relaxation in VASP, 2 runs (3 to 9 atoms): 29 to 182 s each on 8 vCPUs (AMD EPYC, Intel Xeon).", "LDA single point with carriers in VASP, 7 runs (9 atoms): 65 to 161 s each on 32 vCPUs (AMD EPYC, Intel Xeon)."]}